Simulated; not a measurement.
{"formula": "MgCO3", "space_group": "R-3c", "property": "point defect", "of": {"defect": "Zn on Mg's site"}, "method": {"name": "DD-RSH-CAM supercell at one k-point, with the atoms held where r²SCAN left them after a search in PBEsol, and corrected for its size", "program": "VASP 6.6.1, with our DFT code for the band gap and the permittivities, and pydefect 0.10.1 for the correction", "known_error": "This sort of defect wasn't checked systematically, but donors' levels deeper than 0.1 eV were 0.4 eV from measured ones on average, and anion vacancies' 0.2 eV."}, "notes": ["Charges from +2 to −2 were calculated, in a supercell of 110 atoms whose images lie 10.3 Å apart. There, at one mean-value k-point, away from Γ, VASP relaxed 14 defect structures with PBEsol, and then, with r²SCAN, the best at each charge that the defect held. A relaxation stops, often at its first step in the second functional, once it is predicted to gain under 4 meV more in the first or 8 meV in the second, and that gain is counted. One that runs out of steps may have up to 50 meV left. The size correction (after Kumagai and Oba) uses a static permittivity of 5.5 to 7.1 by axis.", "An electron that might trap itself beside it wasn't sought. Only the nearest neighbours are listed, so longer bonds may be left out.", "In our tests on nine oxides of Zn, Cd or main-group metals, DD-RSH-CAM's gap was always wider than the measured one, by 0.7 eV on average. So this gap may be too wide, and levels may lie nearer one edge or both than is given.", "The remaining notes are on the crystal's structure and ground state.", "The gap in r²SCAN is typically 20 to 30% too narrow, by our tests."], "caution": "Some of these results are doubtful; see the notes after them.", "values": {"host_band_gap_eV": 10.14, "stable_charges": null, "transition_levels": [{"charges": "+1/0", "above_valence_band_eV": null, "below_conduction_band_eV": null}]}, "structure": {"cell": {"a": 4.636, "c": 14.949}, "sites": [["Mg", "6b", 0, 0, 0], ["C", "6a", 0, 0, 0.25], ["O", "18e", 0.277, 0, 0.25]], "relaxed_in": "r²SCAN", "starting_structure": "a measured one from the Crystallography Open Database"}, "ground_state": {"method": "r²SCAN", "program": "our DFT code", "energy_above_hull_meV_per_atom": 0, "magnetic_order": "none"}, "notes_on_the_results": {"notes": ["VASP then ran DD-RSH-CAM on five of the defect's structures and on the perfect cell, with the atoms held. Those are the states that were stable in r²SCAN or might become so, and the hybrid hasn't tested any other charge. The valence-band top is the perfect cell's highest level, moved by r²SCAN's step from its k-point to the true top, and the gap of 10.1 eV is DD-RSH-CAM's by our DFT code. DD-RSH-CAM's share of exact exchange falls from 100% at short range to 38% at long range, which is the inverse of the crystal's electronic permittivity, and is half way between at 0.3 Å.", "The study in r²SCAN has these doubts. At a charge of −2, but for the move of the conduction-band bottom to HSE06's, electrons are bound hardly more deeply than in the perfect crystal, if at all, and may lie on the host. So that charge isn't counted. The charge −1 misses being stable by 0.19 eV. But its electron is taken to move with the conduction-band bottom from r²SCAN to HSE06, which adds 0.44 eV, while those at −2 aren't, in much the same structure. So it may be stable, and its energy and levels aren't settled. A hole traps itself beside it by 0.97 eV, and in the perfect crystal by 0.87 eV, so the defect hardly binds it, and the energy and levels at a charge of +1 aren't counted. Whether a charge more negative than 0 is stable isn't known, since that turns on an energy that this method can't give. The hybrid ran only on its structures, so a level beside a charge of +1 and −2 isn't settled here either.", "A charge of −1 or −2 isn't counted, since its last carriers may belong to the host, and stay near the defect only in so small a cell. But it may be a real state of the defect.", "As the Fermi level rises through the gap, the defect's charge seems to go from +1 to 0, then −1, then −2. (+1/0) isn't settled, and came out 1.57 eV above the valence-band top and 8.57 eV below the conduction-band bottom. (0/−1) isn't settled, and came out 9.91 eV above the valence-band top and 0.23 eV below the conduction-band bottom. (−1/−2) isn't settled, and came out 10.07 eV above the valence-band top and 0.08 eV below the conduction-band bottom.", "Counting from the valence-band top, the study from r²SCAN's energies, in HSE06's gap of 7.2 eV, has (+1/0) at 0.97 eV; (0/−2) at 7.14 eV. That puts (+1/0) 6.20 eV and (0/−2) 0.02 eV below HSE06's conduction-band bottom. That study's energy at a charge of +1 isn't plain r²SCAN's, whose self-interaction tends to spread a carrier. The trapped hole's energy is taken from its orbital, as calculated in the same structure without that carrier. Not all of that study's levels are settled.", "At a charge of 0, it has 6 O at 2.12 Å, where Mg had 6 O at 2.10 Å. At a charge of −1, with one unpaired electron and 42% of the atoms' spin on one Zn and two C, it has 6 O at 2.14 Å, where Mg had 6 O at 2.10 Å. At a charge of +1, with one unpaired electron and 67% of the atoms' spin on one O, it has 6 O at 2.00 to 2.44 Å, where Mg had 6 O at 2.10 Å. At a charge of −2, it has 6 O at 2.23 Å, where Mg had 6 O at 2.10 Å.", "At a charge of +1, DD-RSH-CAM leaves a force of 3.4 eV/Å, net of any in the perfect cell, on an atom, so that state might gain up to some tenths of an eV by relaxing. With self-interaction taken out, the study in r²SCAN traps a hole 0.97 eV from the valence-band top, at a charge of +1. Methods can differ by half an eV or more on such a carrier, even on one structure.", "That near the conduction-band bottom, and at so high a charge, (−1/−2) may not lie in the gap at all, given the error of the correction for the cell's size.", "The remaining notes are on the crystal's structure and ground state.", "Learned potentials relaxed some other structures of this formula and put them higher, and DFT didn't calculate them, so one may still be lower."]}, "run_times": {"this_property": ["Our DFT code, r²SCAN DFPT permittivity and Born charges with their ground state (10 atoms, 100 k-points, further k-points of its own for the field's response): 10 s on 4 vCPUs (AMD EPYC).", "Our DFT code, RPA@r²SCAN dielectric matrix at one q-point with its ground state (10 atoms, 9 k-points, 833 empty bands, 150 eV screening cutoff): 8 s on 4 vCPUs (AMD EPYC).", "Our DFT code, DD-RSH-CAM single point (10 atoms, 4×4×4 k-mesh): 11 s on 16 vCPUs (AMD EPYC).", "Our DFT code, DD-RSH-CAM's screened stand-in single point with band energies (10 atoms, 4×4×4 k-mesh, bands at 4 k-points): 21 s on 16 vCPUs (AMD EPYC).", "Our DFT code, r²SCAN single point (10 atoms, 100 k-points): 6 s on 4 vCPUs (AMD EPYC).", "Our DFT code, HSE06 single point with band energies (10 atoms, 4×4×4 k-mesh, bands at 4 k-points): 15 s on 16 vCPUs (AMD EPYC).", "Our DFT code, r²SCAN single point with band energies (10 atoms, 200 k-points, bands at 4 k-points): 4 s on 4 vCPUs (AMD EPYC).", "Our DFT code, r²SCAN DFPT Γ-point phonons, permittivity and Born charges with their ground state (10 atoms, 100 k-points, further k-points of its own for the field's response): 9 s on 16 vCPUs (AMD EPYC).", "pydefect, finite-size charge corrections, 22 runs: 2 to 6 s each on 4 vCPUs (AMD EPYC), summing to 70 s.", "Its runs, timed or not, include those on the perfect crystal, and the semilocal search for the defect's structures."]}}